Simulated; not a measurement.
{"formula": "MnPd2", "space_group": "Pnma", "property": "lattice thermal conductivity", "of": {"temperature_K": 300}, "method": {"name": "the phonons' Boltzmann equation with three-phonon, four-phonon and isotope scattering but none by electrons or spins, and wave-like tunnelling between branches, on forces from r²SCAN", "program": "The DFT code, phono3py 4.13 and FourPhonon 1.3, with our own scripts for the force constants", "known_error": "In our test on six metals, against the lattice's part in published calculations that have the electrons' scattering, three came within 15% and three were about 2 to 4 times too high, and four carbides and nitrides that we checked for their high values were 4 to 9 times too high."}, "notes": ["Its metals are perfectly ordered here, and a real alloy of them may not be. The conductivity is the ordered model's. Scattering by disorder is left out, so the disordered alloy's may be several times lower, above all where it mixes unlike masses.", "The conductivity is a mean over directions, for the perfect lattice as it is at 0 K, whether or not that survives to this temperature.", "The force constants were fitted to the forces in 118 randomly displaced supercells, without the long-range forces of Born charges, which need a gap.", "The forces are those of the antiferromagnetic state that was calculated, at 0 K. Heat that the spins carry is left out, and so is their scattering of phonons. That scattering would lower the lattice's part, above all where the spins are disordered.", "In r²SCAN the crystal has no gap, or one of under 0.1 eV. Heat that electrons carry, which is most of a good metal's, is left out, and so is their scattering of phonons. In our test, InAs, InSb and black phosphorus, whose calculated gaps are under 0.1 eV, came within 13% of their measured conductivities. Cu, TiC and θ-TaN came within 15% of the lattice's part in published calculations that have that scattering, but W was 4 times as high. Al was about 2 to 3.5 times as high as published even without it. TiN, HfN, TaC and NbC, which were checked for their high values, were 4 to 9 times as high as published lattice parts.", "The strongest bonds set the cubic forces' share, which says little of a loosely held atom.", "The carriers' medians are weighted by the heat that each mode carries, and that of the free path needn't be the product of the other two. These medians follow whichever modes still carry the heat, so more scattering can raise them.", "Branches are counted from the lowest at each wavevector.", "The phonons' mesh has 819 wavevectors, and a listed mode's share of the heat is that of all its equivalent wavevectors together. The modes nearest Γ also stand for the longer waves that the mesh misses, so their shares, and those of the lowest frequencies, depend on the mesh.", "Tunnelling between branches is in the conductivity, and is left out of the shares of the heat and of the medians.", "The grains' walls are taken to scatter every phonon. The values by axis within one grain have the bulk crystal's tunnelling.", "An element's sites are numbered in the order in which the structure lists them.", "The heat capacity and the diffusivity too are the vibrations' alone.", "The supercells' electrons are smeared by 0.2 eV, which weakens any anomaly that comes from the Fermi surface.", "Wavevectors q are in the reciprocal axes of the conventional cell.", "The remaining notes are on the crystal's structure and ground state.", "r²SCAN can give a metal moments that are too large, or that the real one lacks, and can choose the wrong order.", "r²SCAN's large moments on Mn made several metals' volumes over 5% too large in our tests."], "values": {"conductivity_W_per_m_K": 4.2, "conductivity_by_axis_W_per_m_K": {"a": 4.5, "b": 4.2, "c": 4.0}, "isotopically_pure_conductivity_W_per_m_K": 4.3, "conductivity_in_100_nm_grains_W_per_m_K": 3.5, "conductivity_by_axis_within_one_100_nm_grain_W_per_m_K": {"a": 3.7, "b": 3.5, "c": 3.2}, "frequency_below_which_heat_is_carried_in_100_nm_grains_cm-1": {"50%": 81, "90%": 151}, "percent_of_heat_by_the_lowest_three_branches_in_100_nm_grains": 46, "lattice_thermal_diffusivity_mm2_per_s": 1.6, "isochoric_heat_capacity_MJ_per_m3_K": 2.66, "heat_carriers": {"median_free_path_nm": 11, "median_speed_km_per_s": 2.2, "median_lifetime_ps": 4.6, "percent_of_heat_capacity_that_carries_half_the_heat": 2.7}, "frequency_below_which_heat_is_carried_cm-1": {"50%": 71, "90%": 146}, "percent_of_heat_by_frequency_cm-1": {"0 to 40": 23, "40 to 60": 17, "60 to 80": 17, "80 to 100": 12, "100 to 120": 10, "120 to 140": 9, "140 to 160": 7, "160 to 180": 3, "over 180": 2}, "percent_of_heat_by_branch": {"1": 17, "2": 15, "3": 21, "4": 8, "5": 5, "6": 3, "7 to 36": 31}, "modes_that_carry_the_most_heat": [{"branch": 3, "at": "q = (1/9, 0, 1/7)", "equivalent_wavevectors": 4, "frequency_cm-1": 40, "speed_km_per_s": 4.4, "lifetime_ps": 32, "percent_of_heat": 2.8}, {"branch": 3, "at": "q = (1/9, 1/13, 1/7)", "equivalent_wavevectors": 8, "frequency_cm-1": 53, "speed_km_per_s": 4.6, "lifetime_ps": 13, "percent_of_heat": 2.3}, {"branch": 3, "at": "q = (0, 1/13, 0)", "equivalent_wavevectors": 2, "frequency_cm-1": 28, "speed_km_per_s": 4.3, "lifetime_ps": 38, "percent_of_heat": 1.9}, {"branch": 3, "at": "q = (0, 0, 1/7)", "equivalent_wavevectors": 2, "frequency_cm-1": 29, "speed_km_per_s": 4.9, "lifetime_ps": 30, "percent_of_heat": 1.7}, {"branch": 3, "at": "q = (1/9, 0, 0)", "equivalent_wavevectors": 2, "frequency_cm-1": 34, "speed_km_per_s": 4.9, "lifetime_ps": 23, "percent_of_heat": 1.7}, {"branch": 3, "at": "q = (0, 1/13, 1/7)", "equivalent_wavevectors": 4, "frequency_cm-1": 44, "speed_km_per_s": 5.0, "lifetime_ps": 15, "percent_of_heat": 1.7}, {"branch": 3, "at": "q = (1/9, 1/13, 0)", "equivalent_wavevectors": 4, "frequency_cm-1": 47, "speed_km_per_s": 4.9, "lifetime_ps": 13, "percent_of_heat": 1.5}, {"branch": 4, "at": "q = (1/9, 1/13, 2/7)", "equivalent_wavevectors": 8, "frequency_cm-1": 71, "speed_km_per_s": 4.3, "lifetime_ps": 7.8, "percent_of_heat": 1.0}], "heat_capacity_weighted_anharmonic_linewidth_percent_of_frequency": 1.6, "cubic_forces_at_classical_thermal_displacements_percent_of_harmonic": 18, "four_phonon_percent_of_heat_carrying_phonons_scattering": 7, "tunnelling_percent_of_conductivity": 6}, "structure": {"cell": {"a": 5.465, "b": 4.004, "c": 8.144}, "sites": [["Mn", "4c", 0.1465, 0.25, 0.0932], ["Pd", "4c", 0.0956, 0.25, 0.7617], ["Pd", "4c", 0.1428, 0.25, 0.4237]], "relaxed_in": "r²SCAN", "starting_structure": "a calculated one from the Materials Project"}, "ground_state": {"method": "r²SCAN", "program": "dft", "energy_above_hull_meV_per_atom": 0, "magnetic_order": "antiferromagnetic"}, "notes_on_the_results": {"notes": ["The conductivity would be 8% higher without four-phonon scattering, and 1% lower in the relaxation-time approximation.", "Our own correction for the longest sound waves, which phono3py's mesh samples poorly, gives 8% of the conductivity.", "Tunnelling isn't calculated again for the mean values without four-phonon scattering, with one isotope of each element and in grains, but is held at 0.27 W/(m K).", "By the fitted force constants, the lowest optical mode at Γ is 62 cm⁻¹, moving the atoms mostly along a, with 89% of its kinetic energy on Pd (69% on Pd1 and 20% on Pd2) and 11% on Mn; and the lowest mode of the waves that double the cell, at q = (0, 0, 1/2), is 36 cm⁻¹, moving the atoms mostly along a, with 81% of its kinetic energy on Pd (43% on Pd1 and 38% on Pd2) and 19% on Mn. Under 40 cm⁻¹ the fit can be off by tens of cm⁻¹, and can hide a weak instability.", "A separate calculation of its harmonic spectrum, by frozen waves, found no imaginary mode at its own wavevectors."]}, "run_times": {"this_property": ["Drawing of randomly displaced supercells: 2 s on 4 vCPUs (AMD EPYC).", "r²SCAN single point, 122 runs (spin-polarised): from 39 s (36 atoms, 30 k-points) to 5.8 min (60 atoms, 3×3×3 k-mesh) on 16 vCPUs, summing to 3.4 h.", "phono3py and FourPhonon, phonon Boltzmann transport with three-phonon scattering and randomly sampled four-phonon processes, after a fit of force constants to given forces (12 atoms, 819 three-phonon q-points): 3.8 min on 16 vCPUs (AMD EPYC).", "Together these used 55 vCPU-hours."]}}